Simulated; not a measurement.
{"formula": "Mg2AgAu4In", "space_group": "R-3m", "property": "plasma frequency and Fermi velocity", "method": {"name": "r²SCAN", "program": "The DFT code and BoltzTraP2 26.3.1", "known_error": "In our tests on 28 metals, its plasma frequencies missed the measured ones by 13% in the median and were mostly too high, most of all in the magnets Fe and FeSn, at 1.7 and 2.6 times the measured."}, "notes": ["BoltzTraP2 interpolated the bands from 396 irreducible k-points. The sums over the Fermi surface are at 300 K, without spin–orbit coupling. The plasma frequency is Drude's, unscreened. All electrons are taken to have one mean free path λ, which isn't calculated. Correlations that make electrons heavier are left out."], "structure": {"cell": {"a": 4.663, "c": 22.957}, "sites": [["Mg", "6c", 0, 0, 0.2538], ["Ag", "3a", 0, 0, 0], ["Au", "6c", 0, 0, 0.1248], ["Au", "6c", 0, 0, 0.3755], ["In", "3b", 0, 0, 0.5]], "relaxed_in": "r²SCAN", "starting_structure": "a calculated one from the Alexandria database"}, "values": {"plasma_frequency_eV": 7.54, "rms_fermi_velocity_1e5_m_per_s": 12.8, "resistivity_times_mean_free_path_1e-16_ohm_m2": 11.5, "lowest_plasma_frequency_eV": 7.13, "highest_plasma_frequency_eV": 7.74, "resistivity_times_mean_free_path_along_best_axis_1e-16_ohm_m2": 10.8, "resistivity_times_mean_free_path_along_worst_axis_1e-16_ohm_m2": 13.1}, "ground_state": {"method": "r²SCAN", "program": "dft", "energy_above_hull_meV_per_atom": 20, "magnetic_order": "none"}, "notes_on_the_results": {"notes": ["The plasma frequency is 7.74 eV in the ab plane and 7.13 along c, with a root mean square of 7.54. On their own k-mesh, these sums have 0.24 states per eV and atom at the Fermi level.", "The resistivity times λ is 10.8 × 10⁻¹⁶ Ω m² in the ab plane and 13.1 along c, with a harmonic mean of 11.5."]}, "run_times": {"this_property": ["r²SCAN single point with band energies, 2 runs (8 atoms, 338 k-points): 18 s (bands at 58 k-points) and 25 s (bands at 144 k-points) on 4 vCPUs (AMD EPYC).", "r²SCAN single point with band energies, 3 runs (8 atoms, 338 k-points): from 14 s to 20 s (both of those: bands at 320 k-points) on 16 vCPUs (AMD EPYC), summing to 49 s.", "BoltzTraP2, band interpolation and Boltzmann transport, 3 runs (8 atoms, 5 bands): from 13 s (58 irreducible k-points) to 14 s (396 irreducible k-points) on 4 vCPUs (AMD EPYC), summing to 41 s.", "Together these used 19 vCPU-minutes."]}}